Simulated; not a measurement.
{"formula": "CoPd2Al8", "space_group": "C2/m", "property": "relaxed structure and formation energy", "method": {"name": "r²SCAN", "program": "dft", "known_error": "On alloys and other crystals with few anions or none in our tests, it missed measured formation enthalpies by 0.05 eV per atom and volumes by 1.5% on average. Its competing phases and elements may have used any of our builds. Put on one zero, their energies agreed within 0.13 meV per atom in nine of ten, but about one magnetic run in fifty ended in another state."}, "notes": ["A learned potential took the relaxation's first steps, and DFT finished it. No distortion of lower symmetry was looked for, except any that an order of spins or orbitals brings, so the crystal may be unstable against one.", "The hull is built from a list of measured and predicted phases of these elements, in the same method. Most of those were relaxed by a learned potential and then loosely by DFT, which in a few left the potential's cell as it was.", "In our tests the cohesive energies of 22 transition metals missed by 0.4 eV per atom on average, and a compound carries its elements' errors in proportion.", "The states at the Fermi level are averaged over about 0.1 eV.", "A label such as Al1 counts that element's sites, in the structure's order.", "The formation energy is relative to ferromagnetic fcc Co (lower in r²SCAN than its usual form), fcc Pd (ferromagnetic in r²SCAN, unlike the real metal; the moments lower that metal by about 10 meV per Pd atom) and fcc Al.", "Our list of phases has no other structure of this formula, so none was compared.", "r²SCAN puts the magnetic metals Cr, Fe and Co too low in energy beside many of their compounds, so one that has been made can seem unstable, most of all where that element is among its competing phases. In our tests, the formation energies of CoSb, Co₂P, Zr₂Co, HfCo₂, FeGe, FeSi and Cr₃Si lay about 0.1 to 0.2 eV per atom above measured ones, but those of Pt's alloys with Cr or Fe (CrPt₃, FePt, FePt₃ and Fe₃Pt) lay about as far below."], "values": {"formation_energy_eV_per_atom": -0.439, "energy_above_hull_meV_per_atom": 68, "cohesive_energy_eV_per_atom": 4.23, "band_gap_eV": 0.0, "states_at_fermi_level_per_eV_per_atom": 0.26, "unenhanced_sommerfeld_coefficient_mJ_per_K2_per_mol_of_atoms": 0.62, "density_g_per_cm3": 4.84, "volume_Å3_per_atom": 15.2, "magnetic_order": "none", "dimensions_of_bonding": 3, "is_polar": false, "nearest_neighbours_Å": {"Co–Al": 2.36, "Pd–Al": 2.57}, "neighbours": {"Co": "8 Al (2 at 2.36, 2 at 2.40 and 4 at 2.46 Å) [cube]", "Pd": "10 Al at 2.57 to 2.82 Å", "Al1": "1 Co at 2.36 Å, 8 Al at 2.67 to 2.90 Å and 2 Pd at 2.82 Å", "Al2": "1 Co at 2.40 Å, 8 Al at 2.67 to 3.09 Å and 3 Pd (2 at 2.67 and 1 at 2.72 Å)", "Al3": "4 Pd (2 at 2.57, 1 at 2.65 and 1 at 2.67 Å) and 7 Al at 2.65 to 3.09 Å", "Al4": "2 Co at 2.46 Å, 8 Al at 2.57 to 2.90 Å and 1 Pd at 2.58 Å"}, "shortest_distances_of_other_pairs_Å": {"Pd–Pd": 3.38}, "lowest_mixture_of_other_formulas": [{"formula": "Co2Al9", "space_group": "P2_1/c", "share_of_atoms": 0.5, "formation_energy_eV_per_atom": -0.283, "structure_is_from": "the Materials Project"}, {"formula": "Pd2Al3", "space_group": "P-3m1", "share_of_atoms": 0.353, "formation_energy_eV_per_atom": -0.804, "structure_is_from": "the Materials Project"}, {"formula": "Pd8Al21", "space_group": "I4_1/a", "share_of_atoms": 0.146, "formation_energy_eV_per_atom": -0.556, "structure_is_from": "the Materials Project"}], "energy_above_that_mixture_meV_per_atom": 68}, "structure": {"cell": {"a": 16.706, "b": 4.204, "c": 4.968, "beta": 106.61}, "sites": [["Co", "2a", 0, 0, 0], ["Pd", "4i", 0.3162, 0, 0.4053], ["Al", "4i", 0.0815, 0, 0.6822], ["Al", "4i", 0.1463, 0, 0.2491], ["Al", "4i", 0.2569, 0, 0.8454], ["Al", "4i", 0.467, 0, 0.7325]], "relaxed_in": "r²SCAN", "before_relaxation": {"source": "a calculated one from the Alexandria database", "space_group": "C2/m", "cell": {"a": 16.747, "b": 4.174, "c": 5.121, "beta": 106.84}, "sites": [["Co", "2a", 0, 0, 0], ["Pd", "4i", 0.3165, 0, 0.3906], ["Al", "4i", 0.0861, 0, 0.7088], ["Al", "4i", 0.1444, 0, 0.2693], ["Al", "4i", 0.265, 0, 0.851], ["Al", "4i", 0.4691, 0, 0.7313]]}}, "notes_on_the_results": {"notes": ["No lower state came from starting with parallel or opposed spins."]}, "run_times": {"relaxation_and_ground_state": ["The learned potential PET-OMat, first guess at the structure, which DFT may not use (11 atoms): 13 s on 4 vCPUs (AMD EPYC).", "r²SCAN single point, 5 runs (11 atoms): from 9 s (225 k-points, light settings) to 16 s (288 k-points, light settings) on 4 vCPUs (AMD EPYC), summing to 60 s.", "r²SCAN single point, 7 runs: from 9 s (11 atoms, 576 k-points) to 23 s (22 atoms, 144 k-points, spin-polarised, light settings) on 16 vCPUs (AMD EPYC), summing to 98 s.", "r²SCAN relaxation (11 atoms, 243 k-points, 7 steps): 12 s on 16 vCPUs (AMD EPYC).", "r²SCAN single point with band energies (11 atoms, 280 k-points, bands at 348 k-points): 9 s on 16 vCPUs (AMD EPYC).", "Together these used 37 vCPU-minutes."]}}